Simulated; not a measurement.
{"formula": "AgNbO3", "space_group": "Pm-3m", "property": "electric field gradients and quadrupole couplings", "method": {"name": "r²SCAN", "program": "dft", "known_error": "In our tests on 74 crystals, 83 quadrupole couplings of various elements lay typically 10% from the measured ones, and within 25% four times in five, though small ones can be far off."}, "notes": ["The gradients are for atoms at rest. Vzz is the tensor's principal value of largest size. A coupling is the size of eQVzz/h, for the isotope's tabulated quadrupole moment Q (Stone, IAEA, INDC(NDS)-0833, 2021).", "The remaining notes are on the crystal's structure and ground state.", "A real form can lie above another if it is made at high pressure or temperature. DFT can also misrank two forms, as r²SCAN puts rutile above anatase, and hcp Co above bcc.", "r²SCAN puts Cu's and Ag's filled d levels too high, so such a compound's gap is typically 0.8 to 1.5 eV too narrow, and can close."], "values": {"sites": {"Ag": {"Vzz_1e21_V_per_m2": 0.0}, "Nb": {"Vzz_1e21_V_per_m2": 0.0}, "O": {"Vzz_1e21_V_per_m2": 0.34, "asymmetry": 0.0, "Vzz_axis": "along ⟨100⟩ (towards a neighbouring Nb)", "isotope": "17O", "quadrupole_coupling_size_MHz": 0.212, "highest_NQR_line_MHz": 0.064}}}, "structure": {"cell": {"a": 3.961}, "sites": [["Ag", "1a", 0, 0, 0], ["Nb", "1b", 0.5, 0.5, 0.5], ["O", "3c", 0, 0.5, 0.5]], "relaxed_in": "r²SCAN", "starting_structure": "a calculated one from the Materials Project"}, "ground_state": {"method": "r²SCAN", "program": "dft", "energy_above_hull_meV_per_atom": 45, "magnetic_order": "none"}, "notes_on_the_results": {"notes": ["Among the atoms of O, Vzz lies along 3 different directions.", "By Löwdin's projections, O's p orbital along the axis of Vzz holds 1.63 electrons, and the two across it 1.67 each on average. These counts move charge from anions to cations, so they compare only between sites with like neighbours, and to about 0.03 electron. In our tests an imbalance of under 0.2 electron followed the gradient poorly.", "The remaining notes are on the crystal's structure and ground state.", "The crystal lies 45 meV per atom above another structure of this formula, one built by analogy in space group C2/m.", "Another structure of this formula, a measured one (COD 1100916) in space group Pbcm, lies 29 meV per atom below the crystal."]}, "run_times": {"this_property": ["r²SCAN single point with electric field gradients (5 atoms, 686 k-points): 4 s on 4 vCPUs (AMD EPYC).", "r²SCAN single point (5 atoms, 686 k-points): 3 s on 4 vCPUs (AMD EPYC).", "Together these used 28 vCPU-seconds."]}}